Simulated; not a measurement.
{"formula": "NiPt2Ag", "space_group": "R3m", "property": "orbital make-up of the electronic states", "method": {"name": "r²SCAN, with Löwdin's projections of the states", "program": "our DFT code", "known_error": "In our tests on 61 crystals, our DFT code and VASP agreed within 0.05 eV on a centre and 1 point on a share nine times in ten, but another choice of orbitals often changes a share by 10 to 60% of itself, and typically moves a centre by 0.1 eV, or by 0.3 for an early metal's d and 0.7 for a metal's p."}, "notes": ["Our DFT code projects the states on free atoms' orbitals, made orthogonal by Löwdin's method, and our own script averages over energy, so counts and shares are approximate.", "A shell's centre is the mean energy of the middle 80% of its filled states, over all its element's atoms, and its marks are the means around their 10% and 90% points. Its count includes its share of the bonds, so a formally empty shell has one too.", "Energies are from the Fermi level, and states are counted down to −12 eV. A shell may have gaps between its marks, so its centre is a mean and needn't be a level. Weight in a distant band can pull a mark far out, and the centre too.", "Densities of states are of both spins, and are converged to about 5%, except beside narrow peaks and in dips. Those at the Fermi level are averaged over about 0.1 eV, so beside a steep edge they take in its tail.", "The rest of the states lies in shells that aren't named, such as most elements' outer s, or in no orbital, as between the atoms. Most metals' empty p shells aren't projected on, so their neighbours' counts and shares take in part of that weight.", "These states are calculated without spin–orbit coupling, which would split Pt 5d.", "The remaining notes are on the crystal's structure and ground state.", "r²SCAN can give a metal moments that are too large, or that the real one lacks, and can choose the wrong order."], "values": {"filled_shells": {"Ni 3d": {"electrons_per_atom": 8.6, "centre_eV": -2.42, "lower_mark_eV": -4.6, "upper_mark_eV": -0.9}, "Pt 5d": {"electrons_per_atom": 9.0, "centre_eV": -3.45, "lower_mark_eV": -5.9, "upper_mark_eV": -1.1}, "Ag 4d": {"electrons_per_atom": 9.8, "centre_eV": -4.77, "lower_mark_eV": -6.4, "upper_mark_eV": -2.8}}, "states_at_the_fermi_level_per_eV_per_atom": 0.69, "mean_states_per_eV_per_atom_in_ranges_from_the_fermi_level": {"−1.5 to 0 eV": 1.02, "−0.3 to 0 eV": 0.57, "0 to 0.3 eV": 0.67, "0 to 1.5 eV": 0.52}, "shares_at_the_fermi_level_percent": {"Pt 5d": 47, "Ni 3d": 33, "Ag 4d": 2, "the rest": 17}, "states_at_the_fermi_level_per_eV_per_atom_of_its_element": {"Ni 3d": 0.92, "Pt 5d": 0.65, "Ag 4d": 0.066}}, "structure": {"cell": {"a": 2.762, "c": 26.887}, "sites": [["Ni", "3a", 0, 0, 0], ["Pt", "3a", 0, 0, 0.4092], ["Pt", "3a", 0, 0, 0.5907], ["Ag", "3a", 0, 0, 0.8331]], "relaxed_in": "r²SCAN", "starting_structure": "a calculated one from the Alexandria database"}, "ground_state": {"method": "r²SCAN", "program": "our DFT code", "energy_above_hull_meV_per_atom": 26, "magnetic_order": "ferromagnetic"}, "notes_on_the_results": {"notes": ["Within 1.5 eV of the Fermi level the density of states, per eV and atom and averaged over about 0.1 eV, is highest (1.81) at −1.40 eV. Within 1.5 eV of the Fermi level it is lowest (0.30) at the upper end of that range."]}, "run_times": {"this_property": ["Our DFT code, r²SCAN single point with density of states (4 atoms, 15×15×15 k-mesh, 27×27×27 k-mesh for the density of states, spin-polarised): 2.5 min on 16 vCPUs (Intel Xeon)."]}}